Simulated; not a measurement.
{"formula": "Nd3Ga3Ge2O10S3", "space_group": "P-62c", "property": "the gap in a hybrid that is tuned to an exact condition in this crystal", "method": {"name": "an optimally tuned hybrid, starting from the crystal as relaxed in r²SCAN", "program": "Our DFT code; Quantum ESPRESSO 7.5 and the patched development version 8.0dev_s227 for the tuning; Wannier90 4.0.3", "run_in": "an optimally tuned hybrid", "in_general": "It is a PBE-based variant of Wing et al.'s hybrid (arXiv:2012.03278). Exact exchange has a share 1/ε∞ at long range. At short range it is tuned until removing an electron from a valence Wannier function costs its level's depth. Elements beyond Ni bring spin–orbit coupling. On 16 simple solids' measured cells, ours missed measured gaps by 0.13 eV on average, 0.4 at worst, allowing for omitted zero-point motion. Quantum ESPRESSO gives the energies, Wannier90 the function, pydefect the images' term and our DFT code the bands. Our own scripts find the share and the function's level and spread, and take spin–orbit coupling and off-mesh edges from a simpler hybrid.", "caveats": ["With r²SCAN's permittivity in place of a hybrid's, this version's gaps lay 0.1 eV under the published method's on average in 16 solids, and 0.3 eV under at most.", "The starting structure is from Yan et al., Dalton Transactions, 2025, doi:10.1039/d5dt01100k, with one misprinted coordinate corrected.", "Our PAW files hold the 4f electrons of Nd in the core, as those of a trivalent ion, so its 4f moments and levels are left out unless a method treats that shell by name."]}, "notes": ["The crystal as relaxed in r²SCAN was calculated, with no atom moved, in a hybrid based on PBE whose share of exact exchange changes smoothly with the distance between electrons, from one value to another, and is half-way at 1.3 Å. That distance, set by a range parameter of 0.2 per bohr, is held fixed. Quantum ESPRESSO and Wannier90 tuned the share, and our DFT code gave the bands.", "The 4f electrons of Nd are held in the core, so this is the gap between the other bands, and any 4f level inside it is missed. The hybrid's stated error wasn't measured on such crystals.", "Our DFT code can't include spin–orbit coupling with that core."], "values": {"band_gap_by_the_optimally_tuned_hybrid_in_eV": 5.63, "excess_of_the_least_direct_gap_over_the_band_gap_by_the_optimally_tuned_hybrid_in_eV": null, "tuned_share_of_exact_exchange_at_short_range_in_%": 34.4, "spread_of_the_Wannier_function_that_it's_tuned_on_in_Å²": 1.98}, "structure": {"cell": {"a": 10.06, "c": 7.357}, "sites": [["Nd", "6h", 0.0305, 0.3857, 0.25], ["Ga", "6g", 0.8096, 0, 0], ["Ge", "4f", "1/3", "2/3", 0.0065], ["O", "2c", "1/3", "2/3", 0.25], ["O", "6g", 0.1778, 0, 0], ["O", "12i", 0.159, 0.5034, 0.5371], ["S", "6h", 0.0203, 0.6917, 0.25]], "relaxed_in": "r²SCAN", "starting_structure": "a measured one, from a paper's table"}, "notes_on_the_results": {"notes": ["At long range the share is 23.8%, the inverse of the electronic permittivity, which by perturbation theory in r²SCAN is 4.20, the mean of the principal values 4.05, 4.05 and 4.49.", "The share at short range was tuned on a Wannier function of the topmost isolated valence bands (38 per formula unit). Of the functions nearest to S, which make up 70% of the levels near the valence top, it had the highest mean level in a first trial. Its centre is at S, and its spread is 1.98 Å².", "In exact theory, taking an electron out of the highest filled level costs just that level's depth. A solid's bands are too spread out to show whether a hybrid obeys this, so it is asked of the function. In a cell of 84 atoms, with 0.45 eV added for the hole's periodic images, taking the electron out cost 0.09 eV more than the depth at a share of 30%, and 0.01 eV more than the depth at a share of 34%. A straight line through those gives the tuned share, 34.4%. An error of a tenth in the images' term would move that by 2.1 points.", "Band gap in the tuned hybrid, without spin–orbit coupling: 5.63 eV. Whether it is direct is left open, since the calculated cell is nearly 2 copies of a smaller one, whose bands it folds together."]}, "run_times": {"this_calculation": ["Our DFT code, r²SCAN DFPT permittivity and Born charges with their ground state (42 atoms, 3×3×3 k-mesh, 6×6×6 k-mesh for the field's response in a reduced basis): 6.7 min on 16 vCPUs (AMD EPYC).", "pydefect, image-charge correction: 3 s on 4 vCPUs (AMD EPYC).", "Our DFT code, PBE-based global hybrid single point with band energies (42 atoms, 12 k-points, bands at 4 k-points): 9.0 min on 16 vCPUs (Intel Xeon).", "Our DFT code, range-separated hybrid single point (42 atoms, 12 k-points): 3.7 min on 16 vCPUs (Intel Xeon)."]}}